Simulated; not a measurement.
{"formula": "RhPtSn", "space_group": "P6_3/mmc", "property": "relaxed structure and formation energy", "method": {"name": "r²SCAN", "program": "our DFT code", "known_error": "On alloys and other crystals with few anions or none in our tests, it missed measured formation enthalpies by 0.05 eV per atom and volumes by 1.5% on average. Its competing phases and elements may have used any of our builds. Put on one zero, their energies agreed within 0.13 meV per atom in nine of ten, but about one magnetic run in fifty ended in another state."}, "notes": ["A learned potential took the relaxation's first steps, and DFT finished it. No distortion of lower symmetry was looked for, except any that an order of spins or orbitals brings, so the crystal may be unstable against one.", "The values with spin–orbit coupling rest on a further run, with no atom moved. All the others leave it out. In our tests on six compounds, our DFT code and VASP differed by 0.01 eV per atom on average in the coupling's effect on the formation energy.", "The hull is built from a list of measured and predicted phases of these elements, in the same method. Most of those were relaxed by a learned potential and then loosely by DFT, which in a few left the potential's cell as it was.", "In our tests the cohesive energies of 22 transition metals missed by 0.4 eV per atom on average, and a compound carries its elements' errors in proportion.", "The states at the Fermi level are averaged over about 0.1 eV.", "The formation energy is relative to fcc Rh, fcc Pt and grey Sn.", "Our list of phases has no other structure of this formula, so none was compared.", "r²SCAN puts grey tin, the reference for Sn, about 0.1 eV per atom too far below white tin, the metal (against the real difference in Mehl et al., arXiv:2010.07168). So a metal's formation energy can be about 0.1 eV too high for each Sn atom, as our fit to measured intermetallics also finds, with a wide scatter. That changes its energy above the hull only where elemental Sn is a competing phase."], "structure": {"cell": {"a": 4.487, "c": 5.612}, "sites": [["Rh", "2c", "1/3", "2/3", 0.25], ["Pt", "2a", 0, 0, 0], ["Sn", "2d", "1/3", "2/3", 0.75]], "relaxed_in": "r²SCAN", "before_relaxation": {"source": "a calculated one from the Alexandria database", "space_group": "P6_3/mmc", "cell": {"a": 4.529, "c": 5.662}, "sites": [["Rh", "2c", "1/3", "2/3", 0.25], ["Pt", "2a", 0, 0, 0], ["Sn", "2d", "1/3", "2/3", 0.75]]}}, "values": {"formation_energy_eV_per_atom": -0.371, "energy_above_hull_meV_per_atom": 59, "cohesive_energy_eV_per_atom": 5.17, "band_gap_eV": 0.0, "states_at_fermi_level_per_eV_per_atom": 0.33, "unenhanced_sommerfeld_coefficient_mJ_per_K2_per_mol_of_atoms": 0.79, "density_g_per_cm3": 14.14, "volume_Å3_per_atom": 16.31, "magnetic_order": "none", "formation_energy_with_spin_orbit_eV_per_atom": -0.345, "band_gap_with_spin_orbit_eV": 0.0, "states_at_fermi_level_with_spin_orbit_per_eV_per_atom": 0.35, "dimensions_of_bonding": 3, "is_polar": false, "nearest_neighbours_Å": {"Rh–Sn": 2.59, "Pt–Pt": 2.81}, "neighbours": {"Rh": "5 Sn (3 at 2.59 and 2 at 2.81 Å) and 6 Pt at 2.95 Å", "Pt": "2 Pt at 2.81 Å, 6 Rh at 2.95 Å and 6 Sn at 2.95 Å", "Sn": "5 Rh (3 at 2.59 and 2 at 2.81 Å) and 6 Pt at 2.95 Å"}, "shortest_distances_of_other_pairs_Å": {"Rh–Rh": 3.82, "Sn–Sn": 3.82}, "lowest_mixture_of_other_formulas": [{"formula": "Pt2RhSn", "space_group": "P4/mmm", "share_of_atoms": 0.533, "formation_energy_eV_per_atom": -0.384, "structure_is_from": "OQMD"}, {"formula": "RhPtSn2", "space_group": "P-3m1", "share_of_atoms": 0.267, "formation_energy_eV_per_atom": -0.565, "structure_is_by_analogy": true}, {"formula": "Rh2Sn", "space_group": "Pnma", "share_of_atoms": 0.2, "formation_energy_eV_per_atom": -0.373, "structure_is_from": "the Materials Project"}], "energy_above_that_mixture_meV_per_atom": 59}, "notes_on_the_results": {"notes": ["No lower state came from starting with parallel spins."]}, "run_times": {"relaxation_and_ground_state": ["The learned potential PET-MAD, first guess at the structure, which DFT may not use (6 atoms): 19 s on 4 vCPUs (AMD EPYC).", "Our DFT code, r²SCAN single point, 5 runs (6 atoms): from 6 s (448 k-points, light settings) to 8 s (448 k-points, spin-polarised, light settings) on 4 vCPUs (AMD EPYC), summing to 36 s.", "Our DFT code, r²SCAN relaxation (6 atoms, 448 k-points, 5 steps): 10 s on 4 vCPUs (AMD EPYC).", "Our DFT code, r²SCAN single point with band energies (6 atoms, 567 k-points, bands at 201 k-points): 9 s on 4 vCPUs (AMD EPYC).", "Our DFT code, r²SCAN single point with density of states (6 atoms, 245 k-points, 1,960-point k-mesh for the density of states): 9 s on 4 vCPUs (AMD EPYC).", "Our DFT code, r²SCAN+SOC single point with density of states (6 atoms, 245 k-points, 1,960-point k-mesh for the density of states): 15 s on 16 vCPUs (AMD EPYC).", "Together these used 9.5 vCPU-minutes."]}}